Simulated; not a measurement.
{"formula": "Cd", "space_group": "P6_3/mmc", "property": "the elastic constants, and the bulk, shear and Young's moduli", "method": {"name": "small strains, starting from the crystal as relaxed in r²SCAN+D4", "program": "our DFT code", "run_in": "r²SCAN+D4", "as_run": ["Our DFT code strained the relaxed crystal, in r²SCAN+D4."], "by_quantity": ["bulk modulus: r²SCAN+D4, Hill's mean"], "in_general": "The cell is strained slightly along each independent direction, its atoms are relaxed, and the elastic constants are read from the stresses, in the ground state's own method and magnetic order. The moduli are Hill's means for a dense polycrystal at 0 K. They say how a perfect crystal gives at first, and nothing of when it yields or breaks. Our DFT code, VASP or ABINIT gives the forces and stresses, and our own scripts fit the constants to them. Outside our DFT code they also relax the atoms, and they correct VASP's stress for its cutoff."}, "notes": ["Our DFT code strained the relaxed crystal, in r²SCAN+D4."], "caution": "Some of these results are doubtful; see the notes after them.", "values": {"bulk_modulus_in_GPa": 52, "shear_modulus_in_GPa": 25, "Young's_modulus_in_GPa": 65}, "structure": {"cell": {"a": 2.949, "c": 5.753}, "sites": [["Cd", "2c", "1/3", "2/3", 0.25]], "relaxed_in": "r²SCAN+D4", "starting_structure": "a measured one from the Crystallography Open Database"}, "notes_on_the_results": {"notes": ["Elastic constants in GPa (atoms relaxed under strains of about 2%, x along a and y in the plane of a and b): C₁₁ = 134, C₁₂ = 49.7, C₁₃ = 35.3, C₃₃ = 43.2, C₄₄ = 17.8.", "A polycrystal, by Hill's mean: bulk modulus 51.7 GPa, shear modulus 25.1 GPa, Young's modulus 64.8 GPa, Poisson's ratio 0.29. The crystal is so anisotropic that the mean is only a rough guide, since Reuss's and Voigt's bounds put the bulk modulus between 42.2 and 61.3 GPa.", "A scan of these strained cells with the program dftd4 found no sharp step in D4."]}, "run_times": {"this_calculation": ["Our DFT code, r²SCAN+D4 relaxation in a fixed cell for the elastic constants, 5 runs (2 atoms, 10,976 k-points): from 5 s (1 step) to 51 s (2 steps) on 16 vCPUs, summing to 1.8 min.", "dftd4, D4 dispersion coefficients under strain (2 atoms): 1 s on 4 vCPUs (Intel Xeon).", "Together these used 29 vCPU-minutes."]}}